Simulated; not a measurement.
{"formula": "YPdSn2", "space_group": "P4/nmm", "property": "Bader charges", "method": {"name": "r²SCAN, with Bader's analysis of the density", "program": "our DFT code", "known_error": "In our tests on over 100 crystals, our DFT code's and VASP's mean charges of an element differed by 0.01 e in the median, and by about 0.3 e at most, in perchlorates, where our DFT code's match a calculation with all the electrons."}, "notes": ["Sites are numbered by element in the order of the structure's list, and are given only where an element's atoms differ by 0.05 e or more.", "A Bader charge is not an oxidation state: in a salt it's usually smaller, and in an alloy it also counts how the atoms share the space.", "Our own script averages the atoms' charges, and gives any maximum of the density on a bond between two like atoms of a non-metal or metalloid to those atoms.", "Electrons between the atoms, as in an electride, count as an atom's unless the density has a maximum there.", "The values leave out spin–orbit coupling."], "caution": "The crystal's structure or ground state is in some doubt; see the notes after the results.", "values": {"mean_charges_e": {"Y": 1.64, "Pd": -0.86, "Sn": -0.39}, "charges_of_unlike_sites_e": {"Sn1": -0.55, "Sn2": -0.23}, "mean_basin_volumes_Å3": {"Y": 16.2, "Pd": 20.5, "Sn": 27.9}}, "structure": {"origin_choice": 2, "cell": {"a": 4.421, "c": 9.461}, "sites": [["Y", "2c", 0.25, 0.25, 0.2352], ["Pd", "2a", 0.75, 0.25, 0], ["Sn", "2b", 0.75, 0.25, 0.5], ["Sn", "2c", 0.25, 0.25, 0.8315]], "relaxed_in": "r²SCAN", "starting_structure": "a calculated one from the Alexandria database"}, "ground_state": {"method": "r²SCAN", "program": "our DFT code", "energy_above_hull_meV_per_atom": 54, "magnetic_order": "none"}, "notes_on_the_results": {"notes": ["The remaining notes are on the crystal's structure and ground state.", "The crystal lies 54 meV per atom above another structure of this formula, one from Alexandria in space group Pnma."]}, "run_times": {"this_property": ["Our DFT code, r²SCAN single point with Bader charges (8 atoms, 486 k-points): 45 s on 4 vCPUs (Intel Xeon)."]}}